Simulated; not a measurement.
{"step": "(CH3)2NNH2* + O* → CH3N(CH2)NH2* + OH*", "covered_by": "O*, 12 in the cell, or 10.7 a nm²", "face": "Mo(110)", "about": "Part of a network of reactions for the thermal atomic layer deposition of Mo on itself. The slab was cut from the crystal at rev-vdW-DF2's lattice (a = 3.149 Å), and is 6.7 Å thick, with its lowest 50% of atoms held. In rev-vdW-DF2's tests of this slab with Cl, CO and an adatom, a finer k-mesh than the energies' moved an energy of adsorption by up to 0.03 eV (1.5%), a wider cell (where the site was the same) by 0.02 eV (0.8%), and more held layers by 0.02 eV (0.9%), where the percentages are of those energies' mean size. ", "method": "Plane-wave PAW DFT in our DFT code. rev-vdW-DF2 made the structures and vibrations, from starts that learned potentials proposed, and r²SCAN+rVV10, optB88-vdW and RPBE are single points on those structures. optB88-vdW is close kin to rev-vdW-DF2, so their agreement shows little. RPBE has no dispersion, so it binds large fragments too weakly, to the slab and to each other. A star marks what is adsorbed. Energies are electronic, with no zero-point energy unless they say so. PET-MAD ran with D3 dispersion. The slab is Mo64, with its lowest 32 atoms held, in a cell of 1.12 nm² by 25 Å, with a dipole correction. Its k-mesh is 2×2 shifted for structures and 3×3 for energies, which are extrapolated from a Gaussian smearing of 0.2 eV. Each energy had a search for lower electronic states. rev-vdW-DF2's also tested for a magnet, and the other methods have spin only where it found one. In a bond or a structure the slab's atoms are marked (s) and the layer's (l), and z is from the slab's highest atom under the layer alone. Atoms count as bonded within 1.22 times the sum of their covalent radii plus 0.1 Å, and hollows of different stacking aren't told apart. Wavenumbers are with the slab held still, so by the reduced mass the stretch of a bond to one of its atoms is too low, by up to about half where that atom is much the lighter. The layer is held still too, so the stretch of a heavy atom's bond to one of its light atoms can be several times too low. The layer's copies are spectators, and whatever the equation names is added to them. Every structure has that same count, which stay whole on the slab but are arranged anew, and its energy is taken against the layer alone, as its own search arranged it, which needn't be the lowest way. What is added can squeeze the spectators into the rest of a small cell, which can cost more than on a wide face at this coverage. Only a metal atom that is added, bare or in a complex, may bond to spectators, and not if one of its ligands is their like. Any other bond to one counts as another species, and so as another step. Whether such a layer would form, or last at a process's temperature, isn't tested here. Each reactant and product is at its lowest found, in a cell of its own with the whole layer.", "the_layer_alone_in_rev-vdW-DF2": {"copies_by_their_bonds": {"O to 3 Mo": 11, "O to 4 Mo": 1}}, "search": "The learned potential PET-MAD began 18 scans and 40 guesses with the bonds half made, tried tops in 112 further arrangements of the spectators, and refined the lowest. DFT tried 3 of its lowest paths, and a lower one may exist. Moves between sites, of the spectators too, are taken to be faster than the step.", "known_errors": ["Against 15 barriers of small molecules on Ru, Rh, Ir and NiAl, derived from measurements (three are those of functionals that match molecular beams, one of them RPBE), the mean absolute error was 0.41 eV (46% of the mean size) in rev-vdW-DF2, 0.50 (55%) in r²SCAN+rVV10, 0.35 (39%) in optB88-vdW and 0.16 (18%) in RPBE. On average rev-vdW-DF2 put the 7 from the gas 0.56 eV (77%) too low, the 5 splittings on the surface 0.29 eV (31%) too low and the 3 recombinations 0.28 eV (22%) too high. In rev-vdW-DF2, 29 differences between them of over 0.2 eV (0.87 on average) were 58% off, and 86% had the right sign. So rev-vdW-DF2 missed our pass mark (0.2 eV and 25%, with differences under 50% off and 85% right in sign). RPBE met it. Trends between faces are barely tested. No measured case had a halogen, a precursor or a large ligand, or was on Mo or a silicide.", "That check is of clean faces. Among spectators only two values were checked, water's binding among O on Ru and CO's barrier to burning among O on Rh (with 0.44 of a layer, against the measured 0.5), and the mean absolute error was 0.18 eV (20% of the mean size) in rev-vdW-DF2, 0.33 (37%) in r²SCAN+rVV10, 0.18 (21%) in optB88-vdW and 0.27 (30%) in RPBE. These are too few for a pass.", "A lower arrangement may exist. A fragment that is no step's reactant has seldom had such a start.", "Of 161 random states and tops on covered faces, a search twice as long from another seed found one lower by over 0.1 eV for 29 (18%), by 1.12 eV at most, and only a higher one for 25. It found one for 1 of the 2 that had none.", "In 14 random cases with no spin in the narrower cells, VASP's r²SCAN+rVV10 gave the saddles' heights over their two ends within 0.008 eV of this program's on average (1.0% of their mean size), and 0.04 eV at worst."], "outcome": "The top is a saddle that was converged on DFT's forces, with a negative curvature along its mode. DFT relaxations from its two sides gave the structures before and after it. Those could stop at 0.05 eV/Å, so either may be a shelf and no true minimum.", "top_above_the_reactants_eV": {"covered": {"rev-vdW-DF2": 2.06, "r²SCAN+rVV10": 2.02, "optB88-vdW": 2.09, "RPBE": 2.47, "range": "0.45 eV, 21% of their mean size (0.07 eV without RPBE)"}, "clean": {"rev-vdW-DF2": 1.31, "r²SCAN+rVV10": 1.34, "optB88-vdW": 1.4, "RPBE": 1.47}}, "rise_of_the_top_from_the_clean_face_eV": {"r²SCAN+rVV10": 1.02, "optB88-vdW": 1.01, "RPBE": 1.55, "signs": "agree"}, "rates": {"about": "By transition-state theory, at kT/h over the highest in free energy of the top and the two sides, with no tunnelling, diffusion or count of equivalent paths. Where two fragments meet, a constant is per site, and is to be multiplied by both coverages. The adsorbate's atoms vibrate harmonically on a rigid slab, with imaginary modes and those under 50 cm⁻¹ raised to that, which understates the entropy of what is loosely bound. They leave out the layer's own vibrations and the entropy of its arrangements. The products apart have no energy here, so no rise to them is counted.", "°C": [200, 300, 400], "forward": {"rev-vdW-DF2_zero_point_change_to_the_top_eV": -0.16, "rev-vdW-DF2_prefactor_over_the_top_at_300_°C_per_s": "3.1e+12", "log10_rate_constant_per_s": {"rev-vdW-DF2": [-7.8, -4.2, -1.7], "r²SCAN+rVV10": [-7.5, -3.9, -1.5], "optB88-vdW": [-8.2, -4.5, -2.0], "RPBE": [-12.2, -7.9, -4.8], "range": [4.7, 4.0, 3.3], "range_without_RPBE": [0.7, 0.6, 0.5]}}}, "in_rev-vdW-DF2": {"apart": {"(CH3)2NNH2*": "N to 1 Mo (×2)", "O*": "O to 3 Mo", "OH*": "O to 3 Mo"}, "along_the_path": {"before": {"eV_against_the_top_on_the_structures_mesh": -1.34, "parting_C1–H4_Å": 1.1, "forming_H4–O13_Å": 2.31, "bonded": "N to 1 Mo (×2); O to 4 Mo"}, "top": {"eV_against_the_top_on_the_structures_mesh": 0.0, "parting_C1–H4_Å": 1.53, "forming_H4–O13_Å": 1.11, "bonded": "C to 1 Mo; H to 1 Mo; N to 1 Mo (×2); O to 4 Mo"}, "after": {"eV_against_the_top_on_the_structures_mesh": -0.61, "parting_C1–H4_Å": 2.86, "forming_H4–O13_Å": 0.98, "bonded": "C to 1 Mo; N to 1 Mo (×2); O to 3 Mo"}}, "at_the_top": {"bonds_to_the_slab_Å": {"C1–Mo(s)": [2.4], "H4–Mo(s)": [2.11], "N5–Mo(s)": [2.42], "N10–Mo(s)": [2.32], "O13–Mo(s)": [2.17, 2.21, 2.22, 2.35]}, "own_bonds_Å": {"C1–N5": 1.46, "N5–C6": 1.48, "N5–N10": 1.46}, "bader_charge_e": -0.83, "bader_charges_e": {"C1": -0.06, "N5": -0.67, "C6": 0.28, "N10": -0.72, "O13": -1.16}, "work_function_eV": {"the_layer_alone": 5.94, "with_it": 4.5}, "wavenumbers_cm-1": "953i 137 162 208 227 253 264 290 323 373 439 449 502 576 612 683 796 961 1013 1070 1079 1122 1164 1179 1218 1296 1370 1391 1417 1449 1570 1815 2788 2920 2997 3026 3062 3197 3338", "to_the_nearest_spectators_Å": ["N5–O(l) 2.61", "N5–O(l) 2.73", "O13–O(l) 2.75"], "structure_Å": "C1 0.00 0.00 2.26; H2 -0.96 -0.53 2.31; H3 0.03 0.61 3.20; H4 0.57 1.32 1.73; N5 1.07 -0.99 2.25; C6 1.05 -1.90 3.41; H7 0.10 -2.45 3.39; H8 1.87 -2.63 3.33; H9 1.13 -1.31 4.34; N10 2.35 -0.30 2.15; H11 2.42 0.43 2.89; H12 3.07 -1.00 2.35; O13 1.06 2.00 1.00; Mo(s) -0.27 0.57 -0.06; Mo(s) 0.98 -1.95 0.02; Mo(s) 2.58 0.53 0.00; Mo(s) -0.36 3.25 -0.15; Mo(s) 2.43 3.22 -0.15; O(l) 2.37 -2.94 1.08; O(l) -0.46 -2.94 1.10; O(l) -1.69 1.93 0.89"}}, "run_times": ["a search for a fragment's layers with the learned potential PET-MAD (89 atoms): 1,288 s on 16 vCPUs (AMD EPYC).", "anneals by molecular dynamics, and relaxations with a learned potential, and not DFT (76 atoms): 125 s on one shared H100.", "relaxations with a learned potential, and not DFT (76 atoms): 2 s on one shared H100.", "rev-vdW-DF2 relaxation of a slab in our DFT code, 5 runs (76 atoms): 40 to 117 s each on 16 vCPUs (AMD EPYC).", "rev-vdW-DF2 single point on a slab in our DFT code, with a search for lower electronic states, 4 runs (76 to 89 atoms): 20 to 359 s each on 16 vCPUs (AMD EPYC).", "a search for a fragment's poses with the learned potential PET-MAD (76 atoms): 251 s on 16 vCPUs (AMD EPYC).", "a search for a step's saddles with the learned potential PET-MAD, 2 runs (77 to 89 atoms): 875 to 1,161 s each on 16 vCPUs (AMD EPYC, Intel Xeon).", "a search for a fragment's poses among spectators with the learned potential PET-MAD (88 atoms): 278 s on 16 vCPUs (Intel Xeon).", "rev-vdW-DF2 search for a saddle and its ends in our DFT code, with the learned potential PET-MAD choosing the steps (89 atoms): 1,245 s on 16 vCPUs (AMD EPYC).", "r²SCAN+rVV10 single point on a slab in our DFT code, with a search for lower electronic states, 2 runs (76 to 89 atoms): 150 to 693 s each on 16 vCPUs (AMD EPYC, Intel Xeon).", "optB88-vdW single point on a slab in our DFT code, with a search for lower electronic states, 2 runs (76 to 89 atoms): 68 to 155 s each on 16 vCPUs (AMD EPYC, Intel Xeon).", "RPBE single point on a slab in our DFT code, with a search for lower electronic states, 2 runs (76 to 89 atoms): 35 to 123 s each on 16 vCPUs (AMD EPYC, Intel Xeon).", "rev-vdW-DF2 force constants of an adsorbate by finite differences in our DFT code, 3 runs (89 atoms): 417 to 772 s each on 16 vCPUs (AMD EPYC, Intel Xeon)."]}